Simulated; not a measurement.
{"formula": "VNi6Ir", "space_group": "Amm2", "property": "Bader charges", "method": {"name": "r²SCAN, with Bader's analysis of the density", "program": "our DFT code", "known_error": "In our tests on over 100 crystals, our DFT code's and VASP's mean charges of an element differed by 0.01 e in the median, and by about 0.3 e at most, in perchlorates, where our DFT code's match a calculation with all the electrons."}, "notes": ["Sites are numbered by element in the order of the structure's list, and are given only where an element's atoms differ by 0.05 e or more.", "A Bader charge is not an oxidation state: in a salt it's usually smaller, and in an alloy it also counts how the atoms share the space.", "Our own script averages the atoms' charges, and gives any maximum of the density on a bond between two like atoms of a non-metal or metalloid to those atoms.", "Electrons between the atoms, as in an electride, count as an atom's unless the density has a maximum there.", "The values leave out spin–orbit coupling.", "The remaining notes are on the crystal's structure and ground state.", "r²SCAN can give a metal moments that are too large, or that the real one lacks, and can choose the wrong order."], "structure": {"cell": {"a": 3.509, "b": 7.246, "c": 7.106}, "sites": [["V", "2a", 0, 0, 0], ["Ni", "2a", 0, 0, 0.493], ["Ni", "2b", 0.5, 0, 0.25], ["Ni", "4d", 0, 0.2426, 0.2475], ["Ni", "4e", 0.5, 0.2461, 0.5022], ["Ir", "2b", 0.5, 0, 0.7562]], "relaxed_in": "r²SCAN", "starting_structure": "a calculated one from the Alexandria database"}, "values": {"mean_charges_e": {"V": 1.22, "Ni": -0.07, "Ir": -0.79}, "charges_of_unlike_sites_e": {"Ni1": 0.11, "Ni2": -0.16, "Ni3": -0.09, "Ni4": -0.09}, "mean_basin_volumes_Å3": {"V": 8.8, "Ni": 10.8, "Ir": 16.5}}, "ground_state": {"method": "r²SCAN", "program": "our DFT code", "energy_above_hull_meV_per_atom": 37, "magnetic_order": "ferrimagnetic"}, "run_times": {"this_property": ["Our DFT code, r²SCAN single point with Bader charges (8 atoms, 1,008 k-points, spin-polarised): 69 s on 16 vCPUs (AMD EPYC)."]}}